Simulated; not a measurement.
{"material": "Cd₀.₈₇₅Mg₀.₁₂₅Se₀.₂₅Te₀.₇₅/InSb on InSb(110)", "family": "junctions between semiconductors of different families", "design": {"substrate": "InSb", "face": "110", "first": "Cd0.875Mg0.125Se0.25Te0.75", "second": "InSb"}, "junction": "Cd₀.₈₇₅Mg₀.₁₂₅Se₀.₂₅Te₀.₇₅/InSb on InSb(110)", "substrate": "InSb", "face": "110", "method": "VASP. Each layer is strained to the substrate's lattice and relaxed in r²SCAN+rVV10. Its band edges are HSE06's, plus the shift that spin–orbit coupling gives the valence edge in r²SCAN. A superlattice of the two, relaxed in r²SCAN, lines them up. An alloy's conduction edge is the centre of its lowest unfolded valley. Its valence edge comes from the centre of its cell's three top levels, split again by the standard three-band formula, with its parents' calculated splitting under this strain and the cell's own strength of spin–orbit coupling.", "check_against_measurements": {"summary": "Against 14 measured junctions between families, the barrier for holes missed by 0.38 eV on average and by up to 0.75. Ten have germanium or its tin alloy as one side, six of them from one laboratory, and all ten steps came out too large in size. Only two join a III–V to a II–VI, and both came out about 0.2 eV too small. The other two, with silicon and copper chloride, came out 0.6 eV too small, and silicon-rich layers were left out of these rules after that was seen. Ten were measured on (001), where the offset depends on the interface's make-up, and all were calculated on (110). Barriers for electrons missed by 0.34 on average, their changes were no better than predicting none, and the gaps weren't scored.", "properties": {"barrier for holes": {"bar": "missed, with values 0.38 eV off on average against a bar of 0.34, though its error in a change is 0.17 where predicting no change has 0.49", "least_change_taken_as_resolved": "0.65 eV"}}, "failed": {"barrier for electrons": "an error in a change of 0.34 eV, against a bar of 0.17 and 0.33 for predicting no change"}}, "limits": "The atoms are at rest and the interfaces abrupt. Each layer is taken as coherent and uniform, whether or not it could be grown so. This method's gaps are mostly too small, by up to about 0.3 eV in cubic III–V compounds, 0.5 in cubic II–VI ones and 0.9 in ZnO, so it can close a narrow gap that is really open. Real interfaces between families mix and dope each other, which is left out. Against the centre of the top levels in cells of 256 atoms, in r²SCAN without spin–orbit coupling, an alloy's valence edge was mostly within 0.04 eV, but up to 0.12 too low in alloys of very unlike anions, whose highest, partly localised level lay up to 0.18 above it. The small cell also mixes the valleys, so the conduction edge can lie 0.3 eV above the cell's lowest level, and is then uncertain by about 0.1.", "definition": "A barrier is the step in energy that a carrier meets in passing from the first layer into the second, as the mean of the superlattice's two interfaces. For electrons it is the second layer's conduction edge less the first's, and for holes the first layer's valence edge less the second's.", "barriers_eV": {"HSE06": {"electrons": -0.269, "holes": -0.81}, "HSE06 with spin–orbit coupling": {"electrons": -0.269, "holes": -0.857}}, "alignment_as_calculated": "of type I, with both carriers in the second layer, though its smaller barrier is near enough to zero for the method's error to change the type", "first_layer": {"material": "Cd0.875Mg0.125Se0.25Te0.75", "cell": "one special quasirandom structure of 32 atoms", "unstrained_a_by_Vegards_law_A": 6.412, "mean_strain_in_plane_percent": 1.79, "strain_along_growth_axis_percent": -1.72, "mean_tensile_stress_in_plane_GPa": 1.3, "mean_bond_lengths_A": {"Cd–Se": 2.699, "Cd–Te": 2.836, "Mg–Se": 2.595, "Mg–Te": 2.815}, "band_gap_eV": {"HSE06": 1.386, "HSE06 with spin–orbit coupling": 1.203}, "HSE06_valleys_above_conduction_edge_eV": {"Γ": [0.0], "L": [1.16, 1.15, 1.4, 1.42], "X": [1.9, 1.9, 1.77], "Δ": [1.96, 1.96, 1.87]}, "splitting_of_top_two_valence_bands_from_its_parents_under_this_strain_eV": 0.123, "small_cells_own_highest_level_above_the_valence_edge_eV": 0.043, "structure_before_relaxing": {"cell_A": [[9.231, 0.0, 0.0], [0.0, 13.054, 0.0], [0.0, 0.0, 8.972]], "symbols": ["Cd", "Se", "Cd", "Te", "Cd", "Se", "Cd", "Te", "Cd", "Se", "Cd", "Se", "Mg", "Te", "Mg", "Te", "Cd", "Te", "Cd", "Te", "Cd", "Te", "Cd", "Te", "Cd", "Te", "Cd", "Te", "Cd", "Te", "Cd", "Te"], "positions_A": [[0.0, 0.0, 1.121], [0.0, 1.632, 3.364], [2.308, 3.264, 3.364], [2.308, 4.895, 1.121], [0.0, 0.0, 5.607], [0.0, 1.632, 7.85], [2.308, 3.264, 7.85], [2.308, 4.895, 5.607], [0.0, 6.527, 1.121], [0.0, 8.159, 3.364], [2.308, 9.79, 3.364], [2.308, 11.422, 1.121], [0.0, 6.527, 5.607], [0.0, 8.159, 7.85], [2.308, 9.79, 7.85], [2.308, 11.422, 5.607], [4.615, 0.0, 1.121], [4.615, 1.632, 3.364], [6.923, 3.264, 3.364], [6.923, 4.895, 1.121], [4.615, 0.0, 5.607], [4.615, 1.632, 7.85], [6.923, 3.264, 7.85], [6.923, 4.895, 5.607], [4.615, 6.527, 1.121], [4.615, 8.159, 3.364], [6.923, 9.79, 3.364], [6.923, 11.422, 1.121], [4.615, 6.527, 5.607], [4.615, 8.159, 7.85], [6.923, 9.79, 7.85], [6.923, 11.422, 5.607]]}, "structure_after_relaxing": {"cell_A": [[9.231, 0.0, 0.0], [0.0, 13.054, 0.0], [0.0, 0.0, 8.912]], "symbols": ["Cd", "Se", "Cd", "Te", "Cd", "Se", "Cd", "Te", "Cd", "Se", "Cd", "Se", "Mg", "Te", "Mg", "Te", "Cd", "Te", "Cd", "Te", "Cd", "Te", "Cd", "Te", "Cd", "Te", "Cd", "Te", "Cd", "Te", "Cd", "Te"], "positions_A": [[0.084, 0.05, 1.113], [0.016, 1.61, 3.321], [2.208, 3.161, 3.355], [2.261, 4.89, 1.128], [0.013, 0.136, 5.571], [0.016, 1.615, 7.82], [2.198, 3.184, 7.79], [2.217, 4.92, 5.559], [0.003, 6.602, 1.181], [0.026, 8.191, 3.349], [2.211, 9.801, 3.27], [2.244, 11.442, 1.117], [0.001, 6.643, 5.434], [0.067, 8.208, 7.768], [2.292, 9.907, 7.939], [2.251, 11.44, 5.591], [4.509, -0.139, 1.121], [4.6, 1.631, 3.32], [7.024, 3.139, 3.342], [6.976, 4.89, 1.125], [4.606, -0.059, 5.563], [4.601, 1.637, 7.819], [7.035, 3.16, 7.8], [6.997, 4.914, 5.559], [4.619, 6.461, 1.107], [4.6, 8.21, 3.332], [7.03, 9.707, 3.338], [6.969, 11.474, 1.133], [4.6, 6.463, 5.574], [4.565, 8.229, 7.807], [6.945, 9.768, 7.802], [6.981, 11.471, 5.552]]}}, "second_layer": {"material": "InSb", "cell": "four atoms", "unstrained_a_by_Vegards_law_A": 6.527, "mean_strain_in_plane_percent": 0.0, "strain_along_growth_axis_percent": 0.0, "mean_tensile_stress_in_plane_GPa": 0.0, "mean_bond_lengths_A": {"In–Sb": 2.826}, "band_gap_eV": {"HSE06": 0.308, "HSE06 with spin–orbit coupling": 0.077}, "HSE06_valleys_above_conduction_edge_eV": {"Γ": [-0.0], "L": [0.74, 0.74, 0.74, 0.74], "Δ": [1.42, 1.42, 1.42], "X": [1.55, 1.55, 1.55]}, "r2SCAN_splitting_of_top_two_valence_bands_eV": 0.0, "structure_before_relaxing": {"cell_A": [[4.615, 0.0, 0.0], [0.0, 6.527, 0.0], [0.0, 0.0, 4.615]], "symbols": ["In", "Sb", "In", "Sb"], "positions_A": [[0.0, 0.0, 1.154], [0.0, 1.632, 3.461], [2.308, 3.264, 3.461], [2.308, 4.895, 1.154]]}, "structure_after_relaxing": {"cell_A": [[4.615, 0.0, 0.0], [0.0, 6.527, 0.0], [0.0, 0.0, 4.615]], "symbols": ["In", "Sb", "In", "Sb"], "positions_A": [[0.0, 0.0, 1.154], [0.0, 1.632, 3.461], [2.308, 3.264, 3.461], [2.308, 4.895, 1.154]]}}, "superlattice_before_relaxing": {"cell_A": [[9.231, 0.0, 0.0], [0.0, 13.054, 0.0], [0.0, 0.0, 36.286]], "symbols": ["Cd", "Se", "Cd", "Te", "Cd", "Se", "Cd", "Te", "Cd", "Se", "Cd", "Se", "Mg", "Te", "Mg", "Te", "Cd", "Te", "Cd", "Te", "Cd", "Te", "Cd", "Te", "Cd", "Te", "Cd", "Te", "Cd", "Te", "Cd", "Te", "Cd", "Se", "Cd", "Te", "Cd", "Se", "Cd", "Te", "Cd", "Se", "Cd", "Se", "Mg", "Te", "Mg", "Te", "Cd", "Te", "Cd", "Te", "Cd", "Te", "Cd", "Te", "Cd", "Te", "Cd", "Te", "Cd", "Te", "Cd", "Te", "In", "Sb", "In", "Sb", "In", "Sb", "In", "Sb", "In", "Sb", "In", "Sb", "In", "Sb", "In", "Sb", "In", "Sb", "In", "Sb", "In", "Sb", "In", "Sb", "In", "Sb", "In", "Sb", "In", "Sb", "In", "Sb", "In", "Sb", "In", "Sb", "In", "Sb", "In", "Sb", "In", "Sb", "In", "Sb", "In", "Sb", "In", "Sb", "In", "Sb", "In", "Sb", "In", "Sb", "In", "Sb", "In", "Sb", "In", "Sb", "In", "Sb", "In", "Sb"], "positions_A": [[0.084, 0.05, 1.113], [0.016, 1.61, 3.321], [2.208, 3.161, 3.355], [2.261, 4.89, 1.128], [0.013, 0.136, 5.571], [0.016, 1.615, 7.82], [2.198, 3.184, 7.79], [2.217, 4.92, 5.559], [0.003, 6.602, 1.181], [0.026, 8.191, 3.349], [2.211, 9.801, 3.27], [2.244, 11.442, 1.117], [0.001, 6.643, 5.434], [0.067, 8.208, 7.768], [2.292, 9.907, 7.939], [2.251, 11.44, 5.591], [4.509, 12.915, 1.121], [4.6, 1.631, 3.32], [7.024, 3.139, 3.342], [6.976, 4.89, 1.125], [4.606, 12.995, 5.563], [4.601, 1.637, 7.819], [7.035, 3.16, 7.8], [6.997, 4.914, 5.559], [4.619, 6.461, 1.107], [4.6, 8.21, 3.332], [7.03, 9.707, 3.338], [6.969, 11.474, 1.133], [4.6, 6.463, 5.574], [4.565, 8.229, 7.807], [6.945, 9.768, 7.802], [6.981, 11.471, 5.552], [0.084, 0.05, 10.025], [0.016, 1.61, 12.233], [2.208, 3.161, 12.267], [2.261, 4.89, 10.04], [0.013, 0.136, 14.484], [0.016, 1.615, 16.732], [2.198, 3.184, 16.702], [2.217, 4.92, 14.471], [0.003, 6.602, 10.093], [0.026, 8.191, 12.261], [2.211, 9.801, 12.183], [2.244, 11.442, 10.029], [0.001, 6.643, 14.346], [0.067, 8.208, 16.681], [2.292, 9.907, 16.852], [2.251, 11.44, 14.503], [4.509, 12.915, 10.034], [4.6, 1.631, 12.232], [7.024, 3.139, 12.254], [6.976, 4.89, 10.037], [4.606, 12.995, 14.475], [4.601, 1.637, 16.731], [7.035, 3.16, 16.712], [6.997, 4.914, 14.471], [4.619, 6.461, 10.02], [4.6, 8.21, 12.245], [7.03, 9.707, 12.25], [6.969, 11.474, 10.045], [4.6, 6.463, 14.486], [4.565, 8.229, 16.72], [6.945, 9.768, 16.715], [6.981, 11.471, 14.464], [0.0, 0.0, 18.979], [0.0, 1.632, 21.286], [2.308, 3.264, 21.286], [2.308, 4.895, 18.979], [0.0, 0.0, 23.594], [0.0, 1.632, 25.901], [2.308, 3.264, 25.901], [2.308, 4.895, 23.594], [0.0, 0.0, 28.209], [0.0, 1.632, 30.517], [2.308, 3.264, 30.517], [2.308, 4.895, 28.209], [0.0, 0.0, 32.824], [0.0, 1.632, 35.132], [2.308, 3.264, 35.132], [2.308, 4.895, 32.824], [0.0, 6.527, 18.979], [0.0, 8.159, 21.286], [2.308, 9.79, 21.286], [2.308, 11.422, 18.979], [0.0, 6.527, 23.594], [0.0, 8.159, 25.901], [2.308, 9.79, 25.901], [2.308, 11.422, 23.594], [0.0, 6.527, 28.209], [0.0, 8.159, 30.517], [2.308, 9.79, 30.517], [2.308, 11.422, 28.209], [0.0, 6.527, 32.824], [0.0, 8.159, 35.132], [2.308, 9.79, 35.132], [2.308, 11.422, 32.824], [4.615, 0.0, 18.979], [4.615, 1.632, 21.286], [6.923, 3.264, 21.286], [6.923, 4.895, 18.979], [4.615, 0.0, 23.594], [4.615, 1.632, 25.901], [6.923, 3.264, 25.901], [6.923, 4.895, 23.594], [4.615, 0.0, 28.209], [4.615, 1.632, 30.517], [6.923, 3.264, 30.517], [6.923, 4.895, 28.209], [4.615, 0.0, 32.824], [4.615, 1.632, 35.132], [6.923, 3.264, 35.132], [6.923, 4.895, 32.824], [4.615, 6.527, 18.979], [4.615, 8.159, 21.286], [6.923, 9.79, 21.286], [6.923, 11.422, 18.979], [4.615, 6.527, 23.594], [4.615, 8.159, 25.901], [6.923, 9.79, 25.901], [6.923, 11.422, 23.594], [4.615, 6.527, 28.209], [4.615, 8.159, 30.517], [6.923, 9.79, 30.517], [6.923, 11.422, 28.209], [4.615, 6.527, 32.824], [4.615, 8.159, 35.132], [6.923, 9.79, 35.132], [6.923, 11.422, 32.824]]}, "superlattice_after_relaxing": {"cell_A": [[9.231, 0.0, 0.0], [0.0, 13.054, 0.0], [0.0, 0.0, 36.286]], "symbols": ["Cd", "Se", "Cd", "Te", "Cd", "Se", "Cd", "Te", "Cd", "Se", "Cd", "Se", "Mg", "Te", "Mg", "Te", "Cd", "Te", "Cd", "Te", "Cd", "Te", "Cd", "Te", "Cd", "Te", "Cd", "Te", "Cd", "Te", "Cd", "Te", "Cd", "Se", "Cd", "Te", "Cd", "Se", "Cd", "Te", "Cd", "Se", "Cd", "Se", "Mg", "Te", "Mg", "Te", "Cd", "Te", "Cd", "Te", "Cd", "Te", "Cd", "Te", "Cd", "Te", "Cd", "Te", "Cd", "Te", "Cd", "Te", "In", "Sb", "In", "Sb", "In", "Sb", "In", "Sb", "In", "Sb", "In", "Sb", "In", "Sb", "In", "Sb", "In", "Sb", "In", "Sb", "In", "Sb", "In", "Sb", "In", "Sb", "In", "Sb", "In", "Sb", "In", "Sb", "In", "Sb", "In", "Sb", "In", "Sb", "In", "Sb", "In", "Sb", "In", "Sb", "In", "Sb", "In", "Sb", "In", "Sb", "In", "Sb", "In", "Sb", "In", "Sb", "In", "Sb", "In", "Sb", "In", "Sb", "In", "Sb"], "positions_A": [[0.101, -0.033, 1.141], [0.014, 1.517, 3.367], [2.207, 3.064, 3.332], [2.273, 4.842, 1.111], [0.014, 0.05, 5.604], [0.017, 1.545, 7.835], [2.201, 3.111, 7.778], [2.215, 4.835, 5.533], [-0.001, 6.589, 1.14], [0.026, 8.091, 3.379], [2.215, 9.691, 3.272], [2.261, 11.332, 1.12], [0.006, 6.556, 5.453], [0.064, 8.132, 7.769], [2.286, 9.828, 7.917], [2.25, 11.356, 5.578], [4.493, 12.885, 1.031], [4.598, 1.534, 3.302], [7.021, 3.038, 3.337], [6.959, 4.836, 1.133], [4.602, 12.916, 5.558], [4.603, 1.561, 7.813], [7.035, 3.088, 7.786], [7.001, 4.836, 5.54], [4.618, 6.468, 1.049], [4.599, 8.113, 3.352], [7.027, 9.598, 3.333], [6.952, 11.378, 1.12], [4.599, 6.376, 5.586], [4.556, 8.153, 7.81], [6.938, 9.692, 7.787], [6.978, 11.388, 5.529], [0.083, -0.034, 10.024], [0.018, 1.521, 12.234], [2.209, 3.076, 12.263], [2.265, 4.809, 10.036], [0.003, 0.05, 14.485], [-0.001, 1.567, 16.724], [2.187, 3.177, 16.805], [2.208, 4.821, 14.476], [0.003, 6.519, 10.088], [0.027, 8.107, 12.256], [2.213, 9.715, 12.129], [2.247, 11.365, 9.992], [-0.001, 6.535, 14.313], [0.018, 8.083, 16.663], [2.293, 9.722, 16.697], [2.245, 11.353, 14.44], [4.51, 12.845, 10.031], [4.6, 1.539, 12.252], [7.025, 3.047, 12.236], [6.973, 4.811, 10.028], [4.612, 12.895, 14.496], [4.618, 1.617, 16.717], [7.045, 3.183, 16.792], [7.014, 4.816, 14.446], [4.619, 6.389, 10.022], [4.6, 8.124, 12.258], [7.03, 9.626, 12.242], [6.966, 11.392, 10.036], [4.61, 6.328, 14.463], [4.601, 8.109, 16.7], [6.941, 9.762, 16.805], [6.984, 11.368, 14.472], [0.019, 0.052, 18.989], [0.002, 1.739, 21.262], [2.308, 3.369, 21.325], [2.298, 4.907, 18.98], [0.001, 0.088, 23.565], [0.001, 1.717, 25.885], [2.307, 3.351, 25.912], [2.31, 4.999, 23.622], [0.001, 0.095, 28.205], [-0.002, 1.728, 30.517], [2.305, 3.359, 30.516], [2.306, 4.987, 28.212], [0.002, 0.099, 32.828], [0.021, 1.638, 35.185], [2.31, 3.257, 35.009], [2.314, 5.006, 32.81], [0.004, 6.52, 19.091], [0.004, 8.277, 21.292], [2.304, 9.927, 21.261], [2.302, 11.459, 18.893], [0.002, 6.63, 23.595], [0.002, 8.253, 25.909], [2.306, 9.887, 25.919], [2.309, 11.51, 23.604], [0.001, 6.619, 28.215], [-0.002, 8.24, 30.531], [2.306, 9.875, 30.552], [2.305, 11.51, 28.238], [0.003, 6.632, 32.86], [0.01, 8.229, 35.184], [2.302, 9.86, 35.127], [2.315, 11.532, 32.849], [4.6, 0.008, 19.089], [4.617, 1.74, 21.312], [6.926, 3.374, 21.317], [6.936, 4.914, 18.969], [4.616, 0.089, 23.6], [4.615, 1.722, 25.905], [6.925, 3.351, 25.917], [6.922, 4.999, 23.621], [4.615, 0.087, 28.207], [4.618, 1.736, 30.498], [6.925, 3.37, 30.536], [6.926, 4.988, 28.221], [4.614, 0.122, 32.804], [4.598, 1.627, 35.172], [6.925, 3.22, 35.052], [6.916, 4.996, 32.854], [4.614, 6.503, 19.077], [4.613, 8.274, 21.277], [6.928, 9.913, 21.289], [6.933, 11.499, 18.967], [4.615, 6.636, 23.587], [4.615, 8.257, 25.902], [6.926, 9.881, 25.915], [6.923, 11.512, 23.612], [4.615, 6.614, 28.201], [4.618, 8.248, 30.505], [6.926, 9.879, 30.517], [6.926, 11.516, 28.215], [4.612, 6.655, 32.835], [4.602, 8.224, 35.173], [6.925, 9.803, 35.021], [6.917, 11.534, 32.802]]}, "run_times": ["r²SCAN+rVV10 relaxation of a strained layer in VASP, 2 runs (4 to 32 atoms): 134 to 4,740 s each on 16 vCPUs (AMD EPYC).", "r²SCAN and HSE06 levels of a strained layer in VASP, 2 runs (4 to 32 atoms): 279 to 2,933 s each on 16 vCPUs (AMD EPYC, Intel Xeon).", "r²SCAN levels of a strained layer, without and with spin–orbit coupling, in VASP, 2 runs (4 to 32 atoms): 91 to 1,155 s each on 16 vCPUs (AMD EPYC).", "r²SCAN relaxation of the superlattice in VASP (128 atoms): 3,066 s on 60 vCPUs (Intel Xeon)."]}